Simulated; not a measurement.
{"formula": "Ti2Sb", "space_group": "I4/mmm", "property": "plasma frequency and Fermi velocity", "method": {"name": "r²SCAN", "program": "The DFT code and BoltzTraP2 26.3.1", "known_error": "In our tests on 28 metals, its plasma frequencies missed the measured ones by 13% in the median and were mostly too high, most of all in the magnets Fe and FeSn, at 1.7 and 2.6 times the measured."}, "notes": ["BoltzTraP2 interpolated the bands from 4246 irreducible k-points. The sums over the Fermi surface are at 300 K, without spin–orbit coupling, averaged over magnetic domains. The plasma frequency is Drude's, unscreened. All electrons are taken to have one mean free path λ, which isn't calculated. Correlations that make electrons heavier are left out.", "These are the figures of the magnetic order that is given, and can change much with that order.", "The remaining notes are on the crystal's structure and ground state.", "r²SCAN can give a metal moments that are too large, or that the real one lacks, and can choose the wrong order."], "caution": "The crystal's structure or ground state is in some doubt; see the notes after the results.", "structure": {"cell": {"a": 3.948, "c": 14.596}, "sites": [["Ti", "4c", 0, 0.5, 0], ["Ti", "4e", 0, 0, 0.1687], ["Sb", "4e", 0, 0, 0.3583]], "relaxed_in": "r²SCAN", "starting_structure": "a calculated one from the Materials Project"}, "values": {"plasma_frequency_eV": 2.01, "rms_fermi_velocity_1e5_m_per_s": 1.96, "resistivity_times_mean_free_path_1e-16_ohm_m2": 26.9, "lowest_plasma_frequency_eV": 1.47, "highest_plasma_frequency_eV": 2.23, "resistivity_times_mean_free_path_along_best_axis_1e-16_ohm_m2": 22.7, "resistivity_times_mean_free_path_along_worst_axis_1e-16_ohm_m2": 43.0}, "ground_state": {"method": "r²SCAN", "program": "dft", "energy_above_hull_meV_per_atom": 0, "magnetic_order": "antiferromagnetic"}, "notes_on_the_results": {"notes": ["The plasma frequency is 2.23 eV in the ab plane and 1.47 along c, with a root mean square of 2.01. On their own k-mesh, these sums have 0.77 states per eV and atom at the Fermi level.", "The resistivity times λ is 22.7 × 10⁻¹⁶ Ω m² in the ab plane and 43.0 along c, with a harmonic mean of 26.9.", "The remaining notes are on the crystal's structure and ground state.", "In its magnetic order, a distortion shifts atoms by up to 0.02 Å, which is averaged out in the structure that is given."]}, "run_times": {"this_property": ["r²SCAN single point with band energies, 24 runs (24 atoms, 288 k-points, spin-polarised): from 1.8 min (bands at 54 k-points) to 5.5 min (bands at 424 k-points) on 16 vCPUs (AMD EPYC), summing to 1.7 h.", "BoltzTraP2, band interpolation and Boltzmann transport, 5 runs (24 atoms, 28 bands): from 4 s (54 irreducible k-points) to 21 s (1,642 irreducible k-points) on 4 vCPUs (Intel Xeon), summing to 40 s.", "BoltzTraP2, band interpolation and Boltzmann transport (24 atoms, 28 bands, 4,246 irreducible k-points): 70 s on 32 vCPUs (Intel Xeon).", "Together these used 28 vCPU-hours."]}}